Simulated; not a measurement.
{"formula": "K2Ag2Au", "space_group": "Immm", "property": "electric field gradients and quadrupole couplings", "method": {"name": "r²SCAN", "program": "dft", "known_error": "These runs use's own PAW data, which differ from the ground state's."}, "notes": ["The gradients are for atoms at rest. Vzz is the tensor's principal value of largest size. A coupling is the size of eQVzz/h, for the isotope's tabulated quadrupole moment Q (Stone, IAEA, INDC(NDS)-0833, 2021).", "Spin–orbit coupling is left out, which can move the gradients at and beside Au. In our tests it moved some heavy elements' by next to nothing, and Bi's in Bi₂Se₃ by over half."], "caution": "Some of these results are doubtful; see the notes after them.", "structure": {"cell": {"a": 4.911, "b": 5.569, "c": 10.282}, "sites": [["K", "4i", 0, 0, 0.3047], ["Ag", "4g", 0, 0.2523, 0], ["Au", "2b", 0, 0.5, 0.5]], "relaxed_in": "r²SCAN", "starting_structure": "a calculated one from the Open Quantum Materials Database"}, "values": {"sites": {"K": {"Vzz_1e21_V_per_m2": -1.38, "asymmetry": 0.5, "isotope": "39K", "quadrupole_coupling_size_MHz": 2.01, "highest_NQR_line_MHz": 1.05}, "Ag": {"Vzz_1e21_V_per_m2": 13.0, "asymmetry": 0.57}, "Au": {"Vzz_1e21_V_per_m2": -27.0, "asymmetry": 0.5, "Vzz_axis": "along a", "isotope": "197Au", "quadrupole_coupling_size_MHz": 357, "highest_NQR_line_MHz": 186}}}, "ground_state": {"method": "r²SCAN", "program": "dft", "energy_above_hull_meV_per_atom": 18, "magnetic_order": "none"}, "notes_on_the_results": {"notes": ["By Löwdin's projections in the DFT code, Au's d orbitals hold 9.88 electrons, and dxy + dx²−y² − (dxz + dyz)/2 − dz² is +0.04, with z along the axis of Vzz. These counts move charge from anions to cations, so they compare only between sites with like neighbours, and to about 0.03 electron. A positive imbalance makes Vzz more positive, but uneven p orbitals, which aren't counted, often outweigh it.", "The gradient at Au is less sure than the known error says. Those of linear gold(I) were 11 to 38% too small, and those of square-planar gold(III) up to 1.9 mm/s off, most of all where the measured one is near zero.", "At K and Ag, a coarser mesh of k-points may change the gradient by up to a quarter, or by 0.04 × 10²¹ V/m² where it is small."]}, "run_times": {"this_property": ["r²SCAN single point with electric field gradients (5 atoms, 3,072 k-points): 3.0 min on 4 vCPUs (Intel Xeon).", "r²SCAN single point with electric field gradients on a coarser k-mesh as a check (5 atoms, 1,600 k-points): 37 s on 4 vCPUs (Intel Xeon).", "r²SCAN single point (5 atoms, 600 k-points): 32 s on 4 vCPUs (Intel Xeon).", "Together these used 17 vCPU-minutes."]}}